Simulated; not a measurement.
{"film": "amorphous In–Zn oxide (In:Zn = 1:3)", "defect": "one added H", "method": "Plane-wave PAW DFT in VASP 6.6.1, with the potentials In_d, Ga_d_GW, Zn, O and H, at 450 eV, in a periodic amorphous cell of about 72 metal atoms, made self-consistent at the one k-point (¼, ¼, ¼). Each run begins with a rough one in PBEsol, which in a charged cell gives a BRMIX warning, as it starts from neutral atoms. Every run is a single point at a structure that r²SCAN relaxed in our DFT code, in a cell that a learned potential had quenched. A defect's structure is a minimum from a search about one site. It needn't be the lowest there, nor its charge the stable one. The cell has one defect for about 100 O, and a uniform background cancels any charge. Its O are matched to the perfect film's by the least movement, which also names any vacant site, and a distance from the defect is from the nearest of that site and its H. r²SCAN and LAK are meta-GGAs, and HSE06 is a screened hybrid. A shift is a core electron's binding energy, as XPS sees it, less its element's mean in the perfect cell. An initial-state shift has no hole, and is that of the depth of r²SCAN's 1s level, for the metals too. A shift with the hole comes from the cost in total energy of taking an electron from one atom's O 1s, In 3d, Ga 2p or Zn 2p shell and out of the cell, while the valence electrons relax, without spin, and the atoms and the other core electrons are held. That cost less the 1s level's depth is set against its mean over eight O, or two atoms of that metal, drawn at random from the perfect cell, and the difference is added to the initial-state shift. A defect's cell is aligned with the perfect one on the levels of the half of the atoms that lie furthest from the defect. The atoms described are any hydroxyl's O, the nearest metal to any H on metal and, where electrons are trapped, the nearby metal or pair of metals whose spheres gain most s electrons in r²SCAN. Beside an H, those must also match the metals that hold the electrons in our DFT code. If that leaves no O or no metal, the most changed one is added, which is that within 4 Å whose 1s level the defect moves most, up or down. In, Ga and Zn count as bonded to O within 2.65, 2.35 and 2.5 Å, and to H within 2.45, 2.2 and 2.25, and H to O within 1.3.", "film's_making": "The film is modelled by 7 cubic, periodic and stoichiometric cells of 153 atoms, with no surface and no hydrogen of their own. A learned potential cooled each from a melt, at 30 K/ps from 1,900 to 700 K, at no pressure. Most compositions were cooled more slowly, but those like this one then tend to crystallise. 3 more of this film's cells were dropped for beginning to crystallise. r²SCAN relaxed the cells to zero pressure, though a cube keeps a shear stress of about 1 GPa, and aged them: it put a vacancy (neutral, and +2) or a proton at each O, or a hydride beside each metal atom, relaxed, undid that and relaxed again, and kept any form that was over 0.04 eV lower with no O–O or metal–metal bond. A wider search can still find lower ones. A sputtered or ALD film isn't made so, and its structure may differ.", "known_errors": "An initial-state shift can have the wrong sign beside a defect: in our first 450 or so defects, r²SCAN's hole added 0.4 to 1.0 eV at a hydroxyl, and took 0.3 to 1.0 eV from a metal with trapped electrons, 0.2 ± 0.1 from a hydride's metal and 0.1 ± 0.2 from an O beside a vacancy. Beside a charged defect that was alone, with no free carriers, the shifts would be roughly 0.2 eV higher for each positive charge and lower for each negative one, which can be 100% of them, and that isn't added. The few drawn atoms leave the zero of the shifts with a hole unsure by about 0.04 eV, or 8% of a shift of 0.5 eV. In five defects' cells, a cutoff of 600 eV or four k-points moved r²SCAN's shifts by at most 0.01 eV, or 2% of their mean size. Between gases, such shifts were within about 5% of those of PySCF with all electrons, though each metal had only two or three gases. No larger cell was tried, and no second code has repeated a film.", "lab_check": "Against hydroxyls' measured O 1s shifts in eight crystalline hydroxides and oxyhydroxides, r²SCAN's were 14% (0.16 eV) off on average, mostly too small, which passes our bar of 25%. LAK's and HSE06's were 12% off. In amorphous InGaZnO₄, ZnGa₂O₄ and ZnAl₂O₄, seven separations of O 1s from a metal's line, less the same in that metal's own oxide, were 92% (0.23 eV) off in r²SCAN, which misses that bar, though the sources themselves scatter by 0.1 to 0.3 eV. The shifts of metal–metal bonds in GaSe and InSe had the right sign and were 33% too small, but are too few for a test. No shift at a vacancy or a hydride was checked.", "series": "XPS shifts: added H atoms in amorphous In–Zn oxide (In:Zn = 1:3)", "cell": {"name": "cell 6, site 104, from a later search", "atoms_with_no_defect": "In18 Zn54 O81", "side_Å": 12.46, "film's_density_g/cm³": 6.03}, "charge": "+1", "hydrogen_is": "a hydroxyl", "atoms_within_4_Å_of_the_defect_or_described_below,_by_their_numbers_in_this_cell,_xyz_in_Å": "H 153: 0.00 0.00 0.00; O 98: 0.76 0.26 0.60; O 100: -0.89 -0.78 -1.14; Zn 18: 0.37 -2.22 -0.68; Zn 71: 1.09 -1.00 2.04; In 17: 0.63 2.25 1.14; O 94: 2.03 -1.32 -1.37; In 5: 1.98 0.75 -1.91; Zn 56: -2.73 -0.43 -0.87; O 99: -1.13 2.77 -0.18; O 102: 1.50 -2.52 0.93; O 142: 1.50 2.53 -0.91; Zn 53: -0.65 -0.44 -3.07; O 126: -0.89 1.64 2.78; O 104: -0.68 -1.53 2.91; O 113: 0.29 1.29 -3.21; Zn 44: -2.24 -2.00 1.99; Zn 64: 3.19 -1.72 0.19; O 91: -3.51 0.66 0.64; In 0: -0.21 3.09 -2.16; Zn 55: -2.99 2.34 -0.44; Zn 49: -0.39 0.11 3.90", "about_this_form": ["The film doesn't go back once this defect is undone, so its changes include a lasting rearrangement."], "atoms": [{"line": "O 1s of atom 98", "is": "a hydroxyl's O", "neighbours_(and_how_many_O_each_metal_has)": "Zn at 1.94 Å (4 O), In at 2.07 Å (6 O); H at 1.001 Å", "from_the_defect_Å": 1.0, "in_the_perfect_film": "Zn at 1.93 Å (4 O), Zn at 1.93 Å (4 O), In at 2.02 Å (4 O)", "moved_from_there_Å": 0.32, "initial-state_shift_in_r²SCAN_eV": 0.1, "of_which_the_change_from_the_perfect_film_eV": 0.43, "shift_with_the_hole_eV": {"r²SCAN": 0.82, "LAK": 0.94, "HSE06": 0.81}}, {"line": "Zn 2p of atom 44", "is": "the most changed metal within 4 Å", "neighbours": "O at 1.87, 1.87 and 1.90 Å; nearest metal Zn at 2.74 Å", "from_the_defect_Å": 3.6, "in_the_perfect_film": "O at 1.95, 1.96, 1.97 and 2.05 Å; nearest metal Zn at 2.95 Å", "moved_from_there_Å": 0.47, "initial-state_shift_in_r²SCAN_eV": 0.75, "of_which_the_change_from_the_perfect_film_eV": 0.65, "shift_with_the_hole_eV": {"r²SCAN": 0.46, "LAK": 0.47, "HSE06": 0.53}}], "other_atoms_within_4_Å": {"columns": "the atom (and its neighbours), its distance from the defect in Å, its initial-state shift in r²SCAN, and the change in that from the perfect film, in eV", "rows": ["O 100 (Zn3, was Zn4) 1.65 -0.31 -0.03", "Zn 18 (4 O) 2.36 0.01 0.21", "Zn 71 (4 O) 2.52 -0.09 0.22", "In 17 (6 O, was 4 O) 2.60 -0.46 -0.49", "O 94 (InZn3) 2.78 -0.10 -0.02", "In 5 (5 O) 2.85 -0.19 -0.09", "Zn 56 (4 O) 2.90 0.15 0.24", "O 99 (In2Zn2, was InZn3) 2.99 -0.38 -0.19", "O 102 (Zn4) 3.08 -0.02 0.09", "O 142 (In3Zn) 3.08 -0.27 -0.29", "Zn 53 (4 O) 3.17 -0.15 0.00", "O 126 (In2Zn2, was InZn2) 3.35 0.21 0.36", "O 104 (Zn4) 3.35 -0.17 -0.04", "O 113 (In3Zn) 3.48 0.06 0.00", "Zn 64 (4 O) 3.63 -0.12 0.20", "O 91 (InZn3) 3.63 0.16 0.20", "In 0 (5 O, was 6 O) 3.78 -0.15 -0.12", "Zn 55 (4 O) 3.82 -0.12 0.20", "Zn 49 (4 O, was 3 O) 3.92 0.37 -0.44"]}, "initial-state_shifts_in_r²SCAN_of_the_cell's_80_O_other_than_a_hydroxyl's": {"mean_change_from_the_perfect_film_of_the_9_within_4_Å_eV": 0.01, "greatest_eV": {"here": 0.7, "at_the_same_sites_in_the_perfect_film": 0.8}, "number_over_+0.8_eV": {"here": 0, "at_the_same_sites_in_the_perfect_film": 1}}, "rough_addition_to_the_shifts_beside_the_defect_if_it_were_alone,_with_no_background_or_free_carriers,_as_a_point_charge_in_the_film's_calculated_static_permittivity_eV": 0.2, "mean_seconds_for_one_hole_on_16_vCPUs,_with_the_last_two_starting_from_r²SCAN's_orbitals": {"the start in PBEsol": 198, "r²SCAN": 370, "LAK": 564, "HSE06": 1910}, "run_times": ["r²SCAN ground state, with core levels and field gradients, in VASP, 2 runs (153 to 154 atoms): 433 to 536 s each on 16 vCPUs (Intel Xeon).", "single points with a core hole in r²SCAN, then LAK, then HSE06, in VASP, 2 runs (154 atoms): 3,040 to 3,049 s each on 16 vCPUs (AMD EPYC).", "LAK ground state, with core levels and field gradients, in VASP (154 atoms): 536 s on 16 vCPUs (Intel Xeon).", "HSE06 ground state, with core levels and field gradients, in VASP (154 atoms): 2,284 s on 16 vCPUs (AMD EPYC)."]}